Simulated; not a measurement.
{"material": "amorphous SiO₂/largely crystalline HfO₂ with an oxide layer of 75% Li and 25% Eu", "family": "dipole layers between amorphous silica and largely crystalline hafnia", "design": {"dopant": "Li", "codopant": "Eu", "share": 25}, "added_cations_1e14_per_cm2": {"Eu": 1.81, "Li": 5.44}, "method": "Learned potentials made this structure. NEP89 quenched the two films, and PET-MAD relaxed them, and then, with every mass set to 25 u, melted the middle of the stack at 5000 K, held it at 3200 K for 4.5 ps, cooled it to 1400 K in 9 ps and then to 100 K, and relaxed it. r²SCAN in VASP at 420 eV (PAW, Γ point, dipole correction) then relaxed it for up to 12 steps, towards 0.12 eV/Å. Atoms tagged 0 stayed where the potentials put them, and those tagged 2 moved as one body. A threshold shift is the vacuum step of a blank, which is the same stack with a layer of HfO₂, less this stack's. The learned potential is poor for open 4f shells, so it melted Y in place of Eu, and only the DFT relaxation tells the two apart. There Eu is trivalent, with its 4f electrons held in the core, so their levels are left out of the gap. Our DFT code has no PAW file of Eu, Gd or Yb with 4f in the core, so VASP calculated these cells. The undoped ones are our DFT code's.", "check_against_measurements": "This method missed its check: for six elements, differences between mean shifts were 0.32 V off, where 0.25 was allowed and predicting no change gives 0.44. That supports a large change's direction, and not its size. The other quantities are unchecked. No measured shift was compared for Eu. No measured shift was compared for Li.", "limits": "There is no silicon channel, gate metal or fixed charge, and the layer was put at the interface by hand. The potentials have no explicit long-range electrostatics. PET-MAD's energies favour large dipoles more than r²SCAN's do, so it probably exaggerates differences between layers. The slab's free faces can set its gap. The melt's height is fixed by an assumed volume for each oxide, which the added thickness mostly repeats.", "note": "This is one small glass. Its step scatters from glass to glass by 0.6 to 1.2 V, depending on the layer, so only the mean of many is a prediction. A state's shares are of its weight inside VASP's PAW spheres, and another division would give other shares.", "zero_of_the_shifts": "The blank only adds HfO₂ to HfO₂, which should shift nothing, yet its vacuum step lies 0.26 ± 0.05 V from that of the stack with no layer, for an unknown cause. So the zero of these shifts is unsure by about that much, and those from the blank were mostly more negative than the measured ones.", "threshold_shift_of_all_cells_V": {"mean": -0.708, "standard_error": 0.075, "cells": 128, "mean_from_the_stack_with_no_layer": -0.443}, "r2SCAN": {"vacuum_step_hafnia_less_silica_eV": -0.79, "slab_gap_eV": 4.324, "highest_filled_state_shares": {"Si": 0.0, "O": 0.91, "Hf": 0.07, "Eu": 0.02, "Li": 0.01}, "lowest_empty_state_shares": {"Si": 0.0, "O": 0.14, "Hf": 0.86, "Eu": 0.0, "Li": 0.0}, "threshold_shift_V": -0.061, "largest_force_left_eV_per_angstrom": 0.063, "dopants": {"Eu": {"effective_coordination_number": 5.97, "oxygen_bond_angstrom": 2.359, "share_of_its_oxygens_on_Si": 0.33, "share_of_its_oxygens_on_Hf": 0.75}, "Li": {"effective_coordination_number": 3.21, "oxygen_bond_angstrom": 2.027, "share_of_its_oxygens_on_Si": 0.55, "share_of_its_oxygens_on_Hf": 0.85}}, "Si_O_Si_bridges": 40, "oxygens_on_one_Si": 16, "O_O_bonds": 0}, "structure_from_the_learned_potentials": {"cell_angstrom": [10.5, 10.5, 28.0], "elements": "Si O Si O O O O O O Si O O O O Si Si O Si O Si O O O O Si O Si Si O O Si O O Si Si Si O O O Si O Si O O O Si Si Si Si O O O O O O O O O O O Si Si O O Si O O Si O O O O O O O Hf Hf O O Hf O O O Hf O O Hf O Hf O O Hf O Hf O O Hf Hf O O Hf O O Hf O O O O Hf Hf Hf O O O O O Hf O Hf O O O O O O O O Hf Hf O O O Hf Hf Hf O O O O O O Hf Hf O O O O Eu Li Li O Eu O Li Li O Li Li", "tags": "00010100001101010001111001111001111101100101001000011001000111011110001111212111112121212121211111221211212122221112212222211211122122121222122211111111111111", "positions_angstrom": [[9.522, 5.212, 6.453], [1.116, 10.161, 7.663], [8.882, 2.516, 6.446], [1.447, 8.687, 9.964], [2.77, 6.05, 5.62], [7.476, 2.47, 12.792], [8.828, 3.955, 5.669], [6.67, 3.954, 9.019], [2.35, 8.626, 5.738], [1.227, 9.735, 6.074], [1.304, 5.184, 12.25], [5.529, 3.093, 14.435], [7.623, 1.512, 6.179], [2.987, 2.89, 13.74], [9.323, 7.994, 6.392], [3.554, 4.71, 9.136], [2.025, 3.406, 5.358], [4.542, 7.228, 8.903], [2.175, 1.933, 7.409], [2.85, 9.417, 10.346], [8.208, 0.799, 10.81], [0.461, 1.564, 9.452], [3.502, 9.857, 11.77], [5.944, 7.46, 8.085], [6.15, 8.318, 6.705], [6.434, 4.957, 12.66], [6.351, 6.556, 13.044], [10.472, 8.035, 9.456], [2.869, 0.312, 9.488], [8.635, 5.38, 7.82], [1.447, 2.0, 5.951], [6.612, 9.431, 10.114], [5.807, 1.976, 10.888], [10.315, 0.753, 15.353], [6.858, 3.721, 13.645], [10.444, 2.885, 10.323], [1.71, 0.561, 5.23], [4.159, 3.257, 9.554], [9.852, 4.113, 17.637], [3.375, 7.465, 6.189], [9.518, 6.581, 5.61], [7.015, 1.309, 11.794], [7.717, 8.217, 6.285], [4.826, 5.71, 9.286], [3.365, 7.484, 7.814], [2.111, 4.739, 6.334], [1.137, 5.412, 10.66], [8.258, 4.146, 8.796], [6.875, 0.624, 7.345], [3.033, 4.495, 7.63], [9.944, 7.774, 7.899], [3.981, 5.23, 14.495], [0.253, 2.626, 11.857], [5.924, 9.937, 6.797], [8.842, 2.826, 8.044], [9.338, 9.023, 10.061], [4.935, 7.755, 5.733], [0.576, 4.932, 6.832], [10.242, 9.147, 5.704], [0.097, 6.578, 10.18], [8.081, 10.009, 9.777], [5.693, 2.698, 9.417], [5.98, 1.523, 8.337], [7.015, 7.557, 11.962], [3.991, 3.651, 14.852], [9.004, 3.756, 10.213], [6.792, 6.764, 14.563], [1.67, 0.915, 8.561], [10.326, 1.927, 6.074], [8.086, 10.448, 8.19], [0.929, 4.061, 9.773], [4.138, 8.306, 10.067], [4.905, 0.953, 19.067], [4.811, 8.704, 18.709], [1.403, 4.615, 22.765], [1.462, 10.107, 17.524], [8.408, 6.06, 21.235], [8.774, 0.156, 15.338], [7.041, 9.101, 17.625], [10.25, 7.505, 18.63], [1.012, 10.159, 15.471], [1.428, 1.047, 19.055], [6.651, 2.225, 20.759], [10.36, 2.516, 18.61], [1.396, 2.172, 22.702], [4.828, 6.265, 19.203], [3.152, 3.468, 22.341], [1.346, 6.194, 19.068], [6.653, 3.474, 22.345], [1.655, 3.518, 18.363], [4.906, 9.866, 22.762], [3.296, 2.357, 18.398], [10.15, 7.467, 20.744], [3.126, 7.462, 18.578], [8.446, 1.321, 18.978], [5.112, 9.42, 15.408], [8.34, 0.034, 17.331], [5.549, 8.906, 11.703], [6.656, 10.194, 20.948], [8.409, 9.872, 22.759], [4.928, 10.112, 17.293], [3.156, 4.938, 20.95], [3.199, 0.775, 17.08], [6.455, 7.423, 18.656], [10.153, 10.194, 20.938], [9.877, 9.318, 17.805], [3.151, 2.217, 20.754], [0.982, 4.553, 15.181], [4.906, 0.809, 21.239], [10.156, 8.721, 22.328], [1.404, 0.806, 21.227], [10.145, 2.221, 20.748], [0.108, 1.934, 14.37], [6.507, 1.11, 16.997], [8.376, 6.61, 18.974], [8.404, 2.179, 22.711], [4.906, 6.057, 21.238], [4.821, 3.502, 18.85], [3.158, 8.72, 22.332], [6.666, 7.473, 20.753], [3.16, 7.466, 20.749], [3.158, 10.19, 20.941], [4.9, 4.618, 22.77], [4.798, 7.259, 12.933], [1.495, 8.69, 18.93], [1.406, 7.424, 22.697], [3.077, 6.132, 17.043], [1.25, 5.1, 17.043], [1.064, 3.467, 13.534], [8.416, 7.429, 22.71], [6.655, 4.945, 20.956], [6.3, 0.076, 12.63], [8.404, 0.813, 21.233], [1.405, 6.052, 21.231], [6.461, 2.408, 18.672], [4.899, 2.175, 22.715], [7.172, 3.737, 17.484], [4.911, 7.425, 22.708], [8.405, 4.623, 22.766], [10.155, 4.939, 20.945], [3.039, 8.81, 16.905], [6.661, 8.722, 22.338], [10.152, 3.469, 22.337], [1.407, 9.866, 22.752], [7.905, 4.046, 14.798], [2.654, 5.677, 10.113], [6.188, 6.366, 17.006], [8.228, 5.345, 16.518], [3.874, 1.338, 11.995], [4.821, 4.98, 17.733], [10.31, 1.271, 16.981], [4.756, 7.1, 15.468], [3.693, 3.342, 16.412], [3.283, 5.864, 12.849], [6.862, 2.719, 15.925], [10.309, 6.559, 16.878], [6.716, 10.115, 14.557], [2.994, 9.952, 15.213]]}, "structure_after_r2SCAN": {"cell_angstrom": [10.5, 10.5, 28.0], "elements": "Si O Si O O O O O O Si O O O O Si Si O Si O Si O O O O Si O Si Si O O Si O O Si Si Si O O O Si O Si O O O Si Si Si Si O O O O O O O O O O O Si Si O O Si O O Si O O O O O O O Hf Hf O O Hf O O O Hf O O Hf O Hf O O Hf O Hf O O Hf Hf O O Hf O O Hf O O O O Hf Hf Hf O O O O O Hf O Hf O O O O O O O O Hf Hf O O O Hf Hf Hf O O O O O O Hf Hf O O O O Eu Li Li O Eu O Li Li O Li Li", "tags": "00010100001101010001111001111001111101100101001000011001000111011110001111212111112121212121211111221211212122221112212222211211122122121222122211111111111111", "positions_angstrom": [[9.522, 5.212, 6.453], [1.116, 10.161, 7.663], [8.882, 2.516, 6.446], [1.417, 8.674, 9.973], [2.77, 6.05, 5.62], [7.426, 2.434, 12.768], [8.828, 3.955, 5.669], [6.67, 3.954, 9.019], [2.35, 8.626, 5.738], [1.227, 9.735, 6.074], [1.175, 5.086, 12.229], [5.284, 2.962, 14.213], [7.623, 1.512, 6.179], [2.731, 2.682, 13.736], [9.323, 7.994, 6.392], [3.544, 4.691, 9.146], [2.025, 3.406, 5.358], [4.542, 7.228, 8.903], [2.175, 1.933, 7.409], [2.814, 9.409, 10.36], [8.178, 0.752, 10.812], [0.425, 1.528, 9.407], [3.419, 9.81, 11.809], [5.944, 7.46, 8.085], [6.15, 8.318, 6.705], [6.3, 4.906, 12.591], [6.191, 6.494, 13.024], [10.453, 8.015, 9.462], [2.854, 0.292, 9.485], [8.635, 5.38, 7.82], [1.447, 2.0, 5.951], [6.58, 9.388, 10.117], [5.818, 1.98, 10.857], [9.876, 0.772, 15.264], [6.673, 3.64, 13.565], [10.41, 2.838, 10.281], [1.71, 0.561, 5.23], [4.156, 3.245, 9.526], [9.434, 4.138, 17.572], [3.375, 7.465, 6.189], [9.518, 6.581, 5.61], [6.966, 1.272, 11.773], [7.717, 8.217, 6.285], [4.797, 5.715, 9.306], [3.365, 7.484, 7.814], [2.111, 4.739, 6.334], [1.082, 5.345, 10.641], [8.258, 4.146, 8.796], [6.875, 0.624, 7.345], [3.033, 4.495, 7.63], [9.944, 7.774, 7.899], [3.715, 5.089, 14.34], [0.218, 2.531, 11.8], [5.924, 9.937, 6.797], [8.842, 2.826, 8.044], [9.296, 8.974, 10.061], [4.935, 7.755, 5.733], [0.576, 4.932, 6.832], [10.242, 9.147, 5.704], [0.091, 6.543, 10.15], [8.05, 9.972, 9.777], [5.688, 2.697, 9.412], [5.98, 1.523, 8.337], [6.922, 7.533, 12.016], [3.78, 3.526, 14.753], [8.992, 3.749, 10.212], [6.538, 6.659, 14.573], [1.67, 0.915, 8.561], [10.326, 1.927, 6.074], [8.086, 10.448, 8.19], [0.895, 4.015, 9.718], [4.117, 8.316, 10.052], [4.468, 0.956, 18.943], [4.333, 8.715, 18.566], [0.939, 4.637, 22.638], [1.017, 10.107, 17.434], [7.944, 6.082, 21.108], [8.331, 0.187, 15.248], [6.586, 9.161, 17.577], [9.797, 7.535, 18.524], [0.559, 10.16, 15.396], [0.972, 1.055, 18.951], [6.187, 2.246, 20.632], [9.935, 2.53, 18.5], [0.932, 2.194, 22.576], [4.369, 6.296, 19.094], [2.687, 3.49, 22.215], [0.888, 6.204, 18.956], [6.189, 3.496, 22.219], [1.247, 3.485, 18.163], [4.442, 9.888, 22.635], [2.879, 2.346, 18.31], [9.686, 7.489, 20.617], [2.675, 7.452, 18.454], [7.997, 1.351, 18.867], [4.689, 9.479, 15.296], [7.902, 0.067, 17.246], [5.492, 8.88, 11.695], [6.192, 10.216, 20.822], [7.944, 9.894, 22.633], [4.495, 10.138, 17.184], [2.692, 4.96, 20.823], [2.743, 0.756, 16.996], [5.986, 7.475, 18.561], [9.688, 10.216, 20.811], [9.416, 9.34, 17.722], [2.686, 2.239, 20.627], [0.702, 4.512, 15.115], [4.442, 0.831, 21.113], [9.692, 8.743, 22.201], [0.939, 0.828, 21.1], [9.68, 2.243, 20.621], [-0.26, 1.955, 14.299], [6.084, 1.135, 16.884], [7.917, 6.662, 18.846], [7.94, 2.201, 22.584], [4.442, 6.079, 21.112], [4.36, 3.499, 18.828], [2.693, 8.742, 22.205], [6.202, 7.494, 20.626], [2.695, 7.488, 20.622], [2.694, 10.212, 20.814], [4.436, 4.64, 22.643], [4.648, 7.189, 12.838], [1.048, 8.689, 18.813], [0.941, 7.446, 22.57], [2.633, 6.097, 16.933], [0.791, 5.123, 16.965], [0.854, 3.394, 13.516], [7.951, 7.45, 22.583], [6.191, 4.967, 20.829], [6.213, 0.056, 12.597], [7.94, 0.835, 21.106], [0.941, 6.074, 21.104], [6.004, 2.434, 18.566], [4.434, 2.197, 22.589], [6.682, 3.812, 17.439], [4.447, 7.447, 22.581], [7.941, 4.645, 22.64], [9.69, 4.961, 20.819], [2.576, 8.786, 16.784], [6.197, 8.744, 22.211], [9.687, 3.49, 22.211], [0.942, 9.888, 22.626], [7.596, 3.97, 14.809], [2.638, 5.592, 10.184], [5.704, 6.432, 16.928], [7.781, 5.46, 16.422], [3.6, 1.249, 12.507], [4.443, 4.953, 17.649], [9.856, 1.29, 16.884], [4.311, 7.087, 15.342], [3.587, 3.218, 16.32], [3.176, 5.739, 12.634], [6.452, 2.765, 15.882], [9.896, 6.605, 16.775], [6.367, 10.307, 14.567], [2.526, 9.916, 15.154]]}, "run_times": ["melt and quench of 2 cells with the learned potential PET-MAD, 64 runs (158 atoms): 2,385 to 8,023 s each on 4 vCPUs (AMD EPYC, Intel Xeon).", "r²SCAN relaxation in VASP, 128 runs (158 atoms): 841 to 3,343 s each on 16 vCPUs (AMD EPYC, Intel Xeon).", "HSE06 single point in VASP, 4 runs (158 atoms): 1,158 to 1,667 s each on 16 vCPUs (AMD EPYC, Intel Xeon)."]}